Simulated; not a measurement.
{"formula": "Cs2CoF6", "space_group": "Fm-3m", "property": "magnetic ground state among collinear orders", "method": {"name": "r²SCAN+U (U = 2.3 eV on Co)", "program": "dft", "known_error": "On oxides and halides with a U in our tests, it told rightly whether a magnet has a net moment or is an antiferromagnet in 158 of 184, missed measured ordered moments by 0.3 μB on average, and gave an order to 10 of 11 that really have none. Its competing phases and elements may have used one too. Put on one zero, their energies agreed within 0.13 meV per atom in nine of ten, but about one magnetic run in fifty ended in another state."}, "notes": ["The moments are spins alone, and a site's is that within a sphere whose radius is about 0.4 of its atom's shortest bond.", "In our tests on five chlorides and bromides, the gap in r²SCAN with a U was up to 1.5 eV too narrow. We have tested no fluoride, whose gap may be several eV too narrow."], "caution": "Some of these results are doubtful; see the notes after them.", "values": {"magnetic_order": "ferromagnetic", "kind_of_order_is_decided_in_this_method": false, "net_moment_μB_per_formula_unit": 1.0, "magnetisation_T": 0.066, "site_moments_μB": {"Co": 0.91}, "list_of_orders": [{"order": "spins opposed in 2/3 of the Co–Co pairs at 6.30 Å", "energy_meV_per_magnetic_atom": -0.1}, {"order": "spins opposed in half of the Co–Co pairs at 6.30 Å", "energy_meV_per_magnetic_atom": 0.0}, {"order": "parallel spins", "energy_meV_per_magnetic_atom": 0}, {"order": "no moments", "energy_meV_per_magnetic_atom": 917}]}, "structure": {"cell": {"a": 8.906}, "sites": [["Cs", "8c", 0.25, 0.25, 0.25], ["Co", "4a", 0, 0, 0], ["F", "24e", 0.2012, 0, 0]], "relaxed_in": "r²SCAN+U (U = 2.3 eV on Co)", "starting_structure": "a measured one from the Crystallography Open Database"}, "ground_state": {"method": "r²SCAN+U", "program": "dft", "energy_above_hull_meV_per_atom": 0}, "notes_on_the_results": {"notes": ["By their coarse meshes of k-points, the list's energies can be several meV off.", "The lowest orders that were compared lie within 1 meV per magnetic atom of each other, so in this method the crystal would order only below about 10 K, if at all, unless other pairs of spins couple more strongly.", "The magnetic order is undecided, since the lowest states are too close to rank with confidence. One of them has opposed spins and no net moment, and the values are for another.", "No state is clearly lower than this one, of those found from seven collinear starts. The list's distances and energies, per Co, are from rougher runs with fewer k-points, on the structure relaxed from parallel spins. With the full k-points, and relaxed only where that promised a gain, the best other state lies 0.1 meV per Co lower. That is so slight that parallel spins are shown by convention. The gap depends on the order: in r²SCAN+U and on the same k-points, another state, with opposed spins and no net moment, has a gap that is 0.06 eV wider. In the list, the state at +917 is a metal.", "The electrons with a U may settle in several states, and this is the lowest that a search found in this cell. The orbitals with a U have less symmetry than the starting structure, and the atoms were free to follow. With parallel spins, the high-spin state, with moments of up to 3.4 μB, lies 59 meV per atom higher."]}}